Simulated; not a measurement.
{"formula": "Sr2LaMoO6", "space_group": "C2/m", "property": "effective masses", "method": {"name": "r²SCAN+U without spin–orbit coupling or phonons, as the bare bands' conductivity masses, averaged over each edge's carriers at 300 K", "program": "The DFT code and BoltzTraP2 26.3.1"}, "notes": ["A carrier's mass is the harmonic mean over directions.", "The distance to the next band is the least at one k-point, among the states within 0.1 eV of the edge.", "The masses are averaged over magnetic domains.", "The moments are held in their order, which a real crystal may have lost at 300 K. Another order, even of nearly the same energy, can halve or double a heavy mass.", "These masses can depend strongly on the U, and with the same U two codes differed by a quarter in one of our tests. Real carriers in such a crystal may hop as small polarons, which are left out.", "The remaining notes are on the crystal's structure and ground state.", "The gap in r²SCAN+U may be too narrow, but a U on Mo or W can also open a gap in a crystal that is really a metal.", "r²SCAN+U can choose the wrong magnetic order, or give one to a crystal that really has none.", "A U can give moments to a compound with one d electron that really has none, as it does the metal SrVO₃, and VO₂, whose ions really pair."], "caution": "Some of these results are doubtful; see the notes after them.", "values": {"electron_mass_mₑ": 1.3, "electron_masses_by_direction_mₑ": {"at 4° from the normal to the bc plane": 0.91, "at 4° from c": 1.6, "along b": 1.6}, "electron_density_of_states_mass_mₑ": 2.3, "effective_density_of_conduction_states_at_300_K_per_cm3": 8.9e+19, "distance_to_the_next_conduction_band_of_its_spin_eV": 0.15, "hole_mass_mₑ": 7.2, "hole_masses_by_direction_mₑ": {"along b": 5.3, "at 13° from c": 5.3, "at 13° from the normal to the bc plane": 26}, "hole_density_of_states_mass_mₑ": 9.3, "effective_density_of_valence_states_at_300_K_per_cm3": 7.1e+20, "distance_to_the_next_valence_band_of_its_spin_eV": 1.61}, "structure": {"cell": {"a": 10.136, "b": 5.989, "c": 6.01, "beta": 124.53}, "sites": [["Sr", "4i", 0.2452, 0, 0.7202], ["La", "2a", 0, 0, 0], ["Mo", "2d", 0, 0.5, 0.5], ["O", "4i", 0.285, 0, 0.1799], ["O", "8j", 0.0621, 0.2646, 0.3349]], "relaxed_in": "r²SCAN+U (U = 2.7 eV on Mo)", "starting_structure": "a calculated one from the Alexandria database"}, "ground_state": {"method": "r²SCAN+U", "program": "dft", "energy_above_hull_meV_per_atom": 56, "magnetic_order": "antiferromagnetic"}, "notes_on_the_results": {"notes": ["The magnetic cell is twice as large as the crystal's primitive cell. That folds the bands, so the next band can be the same one, brought from another wavevector.", "The remaining notes are on the crystal's structure and ground state.", "Another structure of this formula, one built by analogy with a form of Sr₂GdMoO₆, in space group P2_1/c, lies 9 meV per atom below the crystal."], "on_the_method": {"known_error": "We have no test on magnets or on bands as narrow as its holes', whose masses depend strongly on the functional and the U, and whose real carriers often hop as small polarons."}}, "run_times": {"this_property": ["r²SCAN+U single point with band energies, 5 runs (20 atoms, 150 k-points, spin-polarised): from 41 s (bands at 98 k-points) to 98 s (bands at 303 k-points) on 16 vCPUs (AMD EPYC), summing to 6.0 min.", "BoltzTraP2, band interpolation and Boltzmann transport (20 atoms, 6 bands, 623 irreducible k-points): 8 s on 4 vCPUs (AMD EPYC).", "Together these used 97 vCPU-minutes."]}}